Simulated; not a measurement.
{"formula": "C12H15Cl2NO2S", "space_group": "Cc", "property": "orbital make-up of the electronic states", "method": {"name": "r²SCAN+rVV10, with Löwdin's projections of the states", "program": "our DFT code", "known_error": "In our tests on 61 crystals, our DFT code and VASP agreed within 0.05 eV on a centre and 1 point on a share nine times in ten, but another choice of orbitals often changes a share by 10 to 60% of itself, and typically moves a centre by 0.1 eV, or by 0.3 for an early metal's d and 0.7 for a metal's p."}, "notes": ["Our DFT code projects the states on free atoms' orbitals, made orthogonal by Löwdin's method, and our own script averages over energy, so counts and shares are approximate.", "A shell's centre is the mean energy of the middle 80% of its filled states, over all its element's atoms, and its marks are the means around their 10% and 90% points. Its count includes its share of the bonds, so a formally empty shell has one too.", "Energies are from the valence-band top, and states are counted down to −12 eV. A shell may have gaps between its marks, so its centre is a mean and needn't be a level. Weight in a distant band can pull a mark far out, and the centre too.", "The shares of the highest filled and the lowest empty state are means over any states that are degenerate with them. Those within 0.3 eV can differ, since a flatter band nearby can outweigh that state.", "The rest of the states lies in shells that aren't named, such as most elements' outer s, or in no orbital, as between the atoms.", "The remaining notes are on the crystal's structure and ground state.", "In a crystal of molecules, the gap in r²SCAN+rVV10 was typically 35 to 45% narrower than by G₀W₀ in our tests."], "caution": "Some of these results are doubtful; see the notes after them.", "structure": {"cell": {"a": 17.308, "b": 10.327, "c": 8.165, "beta": 112.45}, "sites": [["C", "4a", 0, 0.0558, 0], ["C", "4a", 0.0233, 0.2337, 0.2254], ["C", "4a", 0.0802, 0.0954, 0.9768], ["C", "4a", 0.1052, 0.2692, 0.2061], ["C", "4a", 0.1426, 0.153, 0.148], ["C", "4a", 0.2077, 0.3142, 0.8427], ["C", "4a", 0.2136, 0.2214, 0.7253], ["C", "4a", 0.2794, 0.352, 0.9837], ["C", "4a", 0.2906, 0.1675, 0.7483], ["C", "4a", 0.3566, 0.2984, 1.0096], ["C", "4a", 0.3625, 0.2056, 0.8912], ["C", "4a", 0.4609, 0.3286, 0.5568], ["H", "4a", 0.0145, -0.0209, 0.1004], ["H", "4a", 0.0365, 0.1666, 0.3365], ["H", "4a", 0.0654, 0.1667, 0.8696], ["H", "4a", 0.092, 0.3465, 0.1069], ["H", "4a", 0.1083, 0.0123, 0.9372], ["H", "4a", 0.1489, 0.3093, 0.3313], ["H", "4a", 0.1603, 0.0787, 0.2516], ["H", "4a", 0.1475, 0.3564, 0.8227], ["H", "4a", 0.1578, 0.1918, 0.615], ["H", "4a", 0.2003, 0.1813, 0.1329], ["H", "4a", 0.4123, 0.3267, 0.1209], ["H", "4a", 0.4046, 0.3577, 0.5782], ["H", "4a", 0.4418, 0.2554, 0.4516], ["H", "4a", 0.4545, 0.4855, 0.3775], ["H", "4a", 0.4647, 0.0816, 0.6728], ["O", "4a", 0.0197, 0.2943, 0.583], ["O", "4a", 0.4508, -0.0036, 0.9551], ["N", "4a", 0.4886, 0.1485, 0.7712], ["S", "4a", 0.4621, 0.1334, 0.9367], ["Cl", "4a", 0.2718, 0.4672, 0.131], ["Cl", "4a", 0.2952, 0.055, 0.5957]], "relaxed_in": "r²SCAN+rVV10", "starting_structure": "a measured one from the Crystallography Open Database"}, "values": {"filled_shells": {"C 2p": {"electrons_per_atom": 2.9, "centre_eV": -4.24, "lower_mark_eV": -8.7, "upper_mark_eV": -1.1}, "H 1s": {"electrons_per_atom": 0.7, "centre_eV": -4.6, "lower_mark_eV": -9.4, "upper_mark_eV": -1.5}, "O 2p": {"electrons_per_atom": 4.8, "centre_eV": -3.21, "lower_mark_eV": -6.8, "upper_mark_eV": -1.5}, "N 2p": {"electrons_per_atom": 3.9, "centre_eV": -4.48, "lower_mark_eV": -9.6, "upper_mark_eV": -0.3}, "S 3p": {"electrons_per_atom": 1.6, "centre_eV": -7.17, "lower_mark_eV": -10.6, "upper_mark_eV": -3.9}, "Cl 3p": {"electrons_per_atom": 5.0, "centre_eV": -2.83, "lower_mark_eV": -6.2, "upper_mark_eV": -1.0}}, "shares_within_0.3_eV_of_the_valence_band_top_percent": {"C 2p": 51, "Cl 3p": 24, "N 2p": 18, "H 1s": 3, "O 2p": 2, "the rest": 2}, "shares_within_0.3_eV_of_the_conduction_band_bottom_percent": {"C 2p": 82, "O 2p": 3, "S 3p": 3, "Cl 3p": 2, "N 2p": 2, "the rest": 7}, "shares_of_the_highest_filled_state_percent": {"C 2p": 54, "Cl 3p": 29, "N 2p": 11, "O 2p": 3, "H 1s": 2, "the rest": 2}, "shares_of_the_lowest_empty_state_percent": {"C 2p": 82, "S 3p": 3, "O 2p": 3, "N 2p": 2, "Cl 3p": 1, "H 1s": 1, "the rest": 8}}, "ground_state": {"method": "r²SCAN+rVV10", "program": "our DFT code", "energy_above_hull_meV_per_atom": 223, "magnetic_order": "none"}, "notes_on_the_results": {"notes": ["What a shell has below the lowest energy that is counted, as in the 2s bands of N, O and F, is left out, so its count can be short. That limit may run through a band here, so the marks and centres of S 3p may depend on it.", "The remaining notes are on the crystal's structure and ground state.", "Its volume ends 6% smaller than in the measured structure from which it began. The calculation leaves out thermal and zero-point expansion."]}, "run_times": {"this_property": ["Our DFT code, r²SCAN+rVV10 single point with density of states (66 atoms, 36 k-points, 392-point k-mesh for the density of states): 3.9 min on 16 vCPUs (AMD EPYC)."]}}